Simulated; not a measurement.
{"material": "amorphous Ge₄₀Te₅₃S₇", "nominal_atomic_percent": {"Ge": 40.0, "S": 7.0, "Te": 53.0}, "how_its_cells_were_made": "A learned potential (a NEP) cooled 6 melts of about 100 atoms (starting temperature 1200 K) at 0.7 to 2.1 K/ps, under 0.3 GPa, and another, PET-MAD, annealed them. VASP, in r²SCAN+rVV10 without spin, then relaxed each glass's atoms and volume at 0 K. The melts were cooled under a load, which was chosen to bring six trial glasses near their measured densities. So fast a quench leaves more disorder than a real glass has, and the composition may really crystallise or unmix.", "cell": "Number 5 of 6. One cell's values scatter about the glass's.", "atoms_in_the_cell": {"Ge": 40, "S": 7, "Te": 53}, "structure": {"method": "A learned potential's quench, last relaxed in r²SCAN+rVV10 by our DFT code.", "cubic_cell_side_angstrom": 14.546, "positions_angstrom": {"Ge": [[11.8, 12.84, 3.99], [4.28, 3.57, 3.28], [14.37, 5.18, 4.12], [7.53, 10.29, 11.81], [12.0, 9.2, 11.99], [3.19, 1.09, 8.62], [4.11, 9.81, 10.57], [5.98, 5.07, 9.89], [0.5, 11.39, 1.72], [0.99, 3.68, 8.12], [6.53, 2.71, 12.55], [7.25, 5.87, 13.44], [3.73, 6.17, 12.93], [11.83, 9.47, 5.95], [2.99, 5.64, 5.85], [3.06, 4.33, 11.38], [0.92, 9.88, 13.01], [4.25, 12.92, 6.41], [9.88, 6.26, 8.14], [4.29, 10.06, 3.31], [13.81, 1.2, 1.92], [1.64, 12.34, 9.17], [7.64, 9.46, 7.49], [12.14, 2.43, 6.14], [8.94, 1.39, 3.67], [1.5, 4.24, 0.62], [0.67, 10.05, 3.9], [10.46, 6.44, 0.4], [8.7, 14.06, 0.61], [2.64, 0.94, 14.04], [9.52, 0.58, 12.97], [6.19, 1.72, 5.79], [6.55, 13.51, 3.3], [7.6, 9.69, 1.19], [11.95, 8.82, 3.54], [6.71, 5.64, 6.17], [10.72, 9.86, 9.53], [12.82, 6.15, 14.2], [11.75, 1.68, 10.01], [4.28, 9.69, 14.13]], "S": [[4.84, 3.02, 10.76], [8.06, 14.34, 5.02], [3.11, 10.88, 12.29], [2.69, 9.34, 4.72], [2.05, 5.18, 9.6], [14.09, 8.11, 3.52], [7.73, 4.69, 11.45]], "Te": [[14.05, 0.5, 9.94], [6.2, 11.0, 4.89], [12.5, 3.78, 8.49], [13.97, 10.99, 6.08], [13.55, 5.39, 11.82], [8.66, 7.39, 5.94], [12.18, 7.62, 7.7], [1.92, 7.58, 14.16], [11.14, 6.7, 11.31], [5.6, 8.13, 2.02], [11.13, 12.94, 12.63], [7.08, 1.49, 1.73], [5.01, 4.58, 14.53], [3.11, 13.87, 10.69], [10.64, 6.65, 2.99], [1.96, 1.84, 1.9], [3.53, 3.09, 5.91], [3.24, 11.74, 1.58], [9.36, 11.97, 10.71], [8.57, 8.15, 9.78], [7.75, 0.6, 11.04], [14.41, 2.46, 4.8], [2.49, 5.77, 3.22], [4.26, 0.07, 4.3], [1.67, 13.86, 7.02], [9.95, 11.01, 7.0], [9.96, 3.42, 5.03], [2.56, 9.96, 8.47], [6.01, 11.42, 9.9], [11.87, 14.5, 6.69], [1.3, 2.84, 12.62], [5.5, 7.9, 11.96], [13.19, 8.71, 14.49], [13.79, 12.09, 10.25], [5.72, 0.16, 7.97], [4.79, 7.29, 6.77], [13.43, 0.51, 13.69], [9.24, 8.59, 13.96], [8.77, 10.81, 3.26], [14.42, 13.5, 3.33], [10.86, 0.29, 2.22], [5.08, 0.34, 13.77], [14.38, 9.12, 10.67], [13.47, 4.26, 1.36], [0.63, 6.1, 6.8], [7.33, 3.78, 7.89], [1.07, 13.38, 13.73], [11.52, 10.88, 1.95], [6.53, 11.53, 14.16], [9.78, 0.57, 8.66], [8.95, 4.34, 0.42], [11.02, 2.66, 12.36], [6.7, 4.82, 3.72]]}}, "density": {"method": "The volume that VASP's r²SCAN+rVV10 gave after the learned potential's quench.", "known_error": "It was about 4% under the measured density in 32 chalcogenide glasses and films.", "g_per_cm3": 5.34}, "thermal_conductivity": {"method": "Calculated by the harmonic theory of Allen and Feldman, in r²SCAN+rVV10 without spin, by our plane-wave PAW DFT code. That relaxed the cell's atoms again at its volume, to 0.003 eV/Å, and found its force constants by perturbation theory, at 300 eV and Γ. They were interpolated to 4×4×4 wavevectors. The long-ranged forces of the Born charges are left out in this cell, where the filled and empty levels at that k-point, which may be a defect's, lie within 0.5 eV, and the levels there are smeared by 0.05 eV. A mode's diffusivity sums its couplings to the others by the heat flux, and we gave that sum's delta function a Gaussian's standard deviation of 0.32 meV, which is four spacings of the lower half of the modes. The modes have Bose–Einstein statistics, and the structure is frozen at every temperature. Anharmonicity, the long free paths of sound waves, any electrons' heat and a film's interfaces are left out.", "known_error": "It usually reads low, and it failed its check on changes. For about 35 chalcogenide glasses and films at room temperature, it gave a median of about 0.75 of the measured value, and 0.6 to 1.15 for eight in ten. Most bulk selenides read about 0.7, as did Ge₂Sb₂Te₅, the best-measured film, while one laboratory's films and two Te-rich glasses mostly read high. It followed the changes among bulk Ge–Ga–Se glasses, but among like tellurides it did worse than assuming none. Other temperatures are unchecked, and many such glasses soften or crystallise below 600 K.", "at_300_k_w_per_m_k": 0.161, "along_x_y_and_z_at_300_k_w_per_m_k": [0.184, 0.137, 0.161], "by_temperature_w_per_m_k": {"100 K": 0.15, "150 K": 0.157, "200 K": 0.159, "250 K": 0.16, "300 K": 0.161, "400 K": 0.162, "500 K": 0.162, "600 K": 0.162}}, "notes_on_the_results": {"remarks": ["1 of the 6 melts showed Bragg peaks at first, and ended amorphous only when cooled again, faster."]}, "run_times": ["r²SCAN+rVV10 relaxation, perturbation theory and Allen–Feldman sums in our DFT code (100 atoms): 944 s on 16 vCPUs (AMD EPYC)."]}